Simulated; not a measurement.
{"formula": "Ba2TeBr2", "space_group": "P-3m1", "property": "orbital make-up of the electronic states", "method": {"name": "r²SCAN+rVV10, with Löwdin's projections of the states", "program": "our DFT code", "known_error": "In our tests on 61 crystals, our DFT code and VASP agreed within 0.05 eV on a centre and 1 point on a share nine times in ten, but another choice of orbitals often changes a share by 10 to 60% of itself, and typically moves a centre by 0.1 eV, or by 0.3 for an early metal's d and 0.7 for a metal's p."}, "notes": ["Our DFT code projects the states on free atoms' orbitals, made orthogonal by Löwdin's method, and our own script averages over energy, so counts and shares are approximate.", "A shell's centre is the mean energy of the middle 80% of its filled states, over all its element's atoms, and its marks are the means around their 10% and 90% points. Its count includes its share of the bonds, so a formally empty shell has one too.", "Energies are from the valence-band top, and states are counted down to −17 eV. A shell may have gaps between its marks, so its centre is a mean and needn't be a level. Weight in a distant band can pull a mark far out, and the centre too.", "The shares of the highest filled and the lowest empty state are means over any states that are degenerate with them. Those within 0.3 eV can differ, since a flatter band nearby can outweigh that state.", "The rest of the states lies in shells that aren't named, such as most elements' outer s, or in no orbital, as between the atoms. Most metals' empty p shells aren't projected on, so their neighbours' counts and shares take in part of that weight.", "The empty d shell of Ba is projected on for the shares, and not for the counts.", "The d shell of Ba is wide enough to take in part of the neighbours' states, so its weight in the filled states can be too high.", "These states are calculated without spin–orbit coupling, which would split Ba 5p, Br 4p and Te 5p.", "The remaining notes are on the crystal's structure and ground state.", "The gap in r²SCAN+rVV10 is typically 20 to 30% too narrow, by our tests.", "With spin–orbit coupling a gap in r²SCAN+rVV10 is usually too narrow, so it needn't be nearer the real one than the gap without."], "values": {"filled_shells": {"Ba 5p": {"electrons_per_atom": 6.0, "centre_eV": -12.23, "lower_mark_eV": -12.4, "upper_mark_eV": -12.0}, "Te 5s": {"electrons_per_atom": 1.9, "centre_eV": -8.76, "lower_mark_eV": -9.2, "upper_mark_eV": -8.7}, "Te 5p": {"electrons_per_atom": 5.4, "centre_eV": -0.32, "lower_mark_eV": -1.0, "upper_mark_eV": -0.1}, "Br 4p": {"electrons_per_atom": 5.8, "centre_eV": -2.44, "lower_mark_eV": -3.1, "upper_mark_eV": -1.8}}, "shares_within_0.3_eV_of_the_valence_band_top_percent": {"Te 5p": 77, "Ba 5d": 13, "Br 4p": 7, "the rest": 3}, "shares_within_0.3_eV_of_the_conduction_band_bottom_percent": {"Ba 5d": 85, "Br 4p": 4, "Te 5p": 1, "the rest": 9}, "shares_of_the_highest_filled_state_percent": {"Te 5p": 78, "Ba 5d": 11, "Br 4p": 9, "the rest": 2}, "shares_of_the_lowest_empty_state_percent": {"Ba 5d": 86, "Br 4p": 4, "the rest": 10}}, "structure": {"cell": {"a": 5.181, "c": 8.539}, "sites": [["Ba", "2d", "1/3", "2/3", 0.2279], ["Te", "1a", 0, 0, 0], ["Br", "2d", "1/3", "2/3", 0.6278]], "relaxed_in": "r²SCAN+rVV10", "starting_structure": "a calculated one, made by putting other elements into a structure from the Materials Project or the Crystallography Open Database and relaxing it with the learned potential PET-OMat"}, "ground_state": {"method": "r²SCAN+rVV10", "program": "our DFT code", "energy_above_hull_meV_per_atom": 32, "magnetic_order": "none"}, "notes_on_the_results": {"notes": ["The highest energy at which Ba 5p holds most of the states is −11.92 eV, and the next band begins 3.05 eV above that."]}, "run_times": {"this_property": ["Our DFT code, r²SCAN+rVV10 single point with density of states, 2 runs (5 atoms, 108 k-points, 1,183-point k-mesh for the density of states): 9 to 12 s each on 16 vCPUs (Intel Xeon).", "Of these, the runs added for the analysis of the shells (methods run: r²SCAN+rVV10) used 3.2 vCPU-minutes.", "Of these, the runs added for the analysis of the band edges (methods run: r²SCAN+rVV10) used 2.4 vCPU-minutes.", "A calculation may also rest on runs that weren't added for it."]}}